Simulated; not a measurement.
{"formula": "Na2ZnGe", "space_group": "Cmcm", "property": "optical response and colour of a metal", "method": {"name": "r²SCAN", "program": "dft", "known_error": "In our tests on 21 metals, its reflectance near 633 nm missed the measured one by 4 percentage points in the median, but by 19 to 28 in copper, TiN and AuAl₂, and in an earlier test by 38 in VN."}, "notes": ["The spectrum is that of independent particles, without local fields or spin–orbit coupling. The free electrons' damping isn't calculated, but taken as 0.1 eV. The transitions between bands are smeared by 0.1 eV, and their lifetimes, which would smooth peaks and dips, are left out.", "A reflectance is a flat surface's at normal incidence, and the colour is that of its mirror reflection in daylight. They and ε are means over polarisations. The film is free-standing and has that mean ε, and the sunlight is AM1.5G. The sphere is far smaller than the wavelength, and a value for a range is a mean over photon energy."], "caution": "Some of these results are doubtful; see the notes after them.", "values": {"unscreened_plasma_energy_of_free_electrons_eV": null, "polarisation_of_plasmon_and_onset": "none, as they are those of the mean ε", "lowest_plasmon_eV": null, "interband_onset_eV": null, "reflectance_percent": {"450 nm": 54, "550 nm": 54, "633 nm": 47, "650 nm": 46}, "permittivity_at_633_nm": {"ε1": 21, "ε2": 16}, "interband_ε2": {"0.5 eV": 1.8, "0.75 eV": 2.2, "1 eV": 3.4, "1.25 eV": 4.1, "1.5 eV": 9.6, "2 eV": 18, "3 eV": 14, "5 eV": 4.9}, "colour_CIELAB": {"L*": 78, "a*": -4, "b*": -2, "C*": 4}, "sunlight_absorbed_by_an_opaque_piece_percent": 55, "daylight_through_a_10_nm_film_percent": 17, "width_of_hyperbolic_range_eV": 0.0, "absorption_of_a_small_sphere_in_water_um2_per_um3": {"400 to 700 nm": 11, "700 to 1350 nm": 1.6}, "mean_interband_ε2_from_800_to_2500_nm": 4.1}, "structure": {"cell": {"a": 9.146, "b": 7.387, "c": 5.43}, "sites": [["Na", "8g", 0.1743, 0.3579, 0.25], ["Zn", "4a", 0, 0, 0], ["Ge", "4c", 0, 0.7316, 0.25]], "relaxed_in": "r²SCAN", "starting_structure": "a measured one from the Crystallography Open Database"}, "ground_state": {"method": "r²SCAN", "program": "dft", "energy_above_hull_meV_per_atom": 0, "magnetic_order": "none"}, "notes_on_the_results": {"notes": ["In this method it is a semimetal, whose few free carriers depend on how the Fermi level is smeared. Their plasma energy comes out about 0.8 eV (0.8 along a, 0.4 along b and 1.0 along c), which is too rough to count as a value, and the plasmon gets none either.", "Up to 8 eV, the mean ε₂ of the transitions between bands has a local peak of 28 at 2.3 eV. It is already over 1 at 0.3 eV, the lowest energy that is looked at, so no onset is given.", "At 633 nm, by axis, ε is 18 + 6.4i along a, 22 + 22i along b and 23 + 19i along c. Depending on the polarisation, it reflects 40% along a, 52% along b and 50% along c, a contrast of 12 points.", "The absorption of a small sphere of it in water has no strong, clear peak between 0.5 and 5 eV, but rises to 96 μm² per μm³ by 5 eV. The sphere's plasmon needs ε₁ near −3.5 and a small ε₂.", "From 2.49 eV to 5.51 eV, ε₁ is negative for one polarisation and positive for another. But to count as hyperbolic it has to be larger in size than ε₂ in both, and no such range is 0.05 eV wide. Within that stretch it comes nearest at 3.76 eV, where ε is 2.5 + 5.5i along a, −7.3 + 9.5i along b and −5.2 + 7.6i along c.", "The remaining notes are on the crystal's structure and ground state.", "Learned potentials relaxed some other structures of this formula and put them higher, and DFT didn't calculate them, so one may still be lower."]}, "run_times": {"this_property": ["r²SCAN single point with independent-particle optics (8 atoms, 336 k-points, 52 empty bands): 6.5 min on 4 vCPUs (AMD EPYC)."]}}